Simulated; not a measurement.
{"formula": "SrPd2Ga4", "space_group": "Pnma", "property": "electric field gradients and quadrupole couplings", "method": {"name": "r²SCAN", "program": "our DFT code", "known_error": "In our tests on 74 crystals, 83 quadrupole couplings of various elements lay typically 10% from the measured ones, and within 25% four times in five, though small ones can be far off."}, "notes": ["The gradients are for atoms at rest. Vzz is the tensor's principal value of largest size. A coupling is the size of eQVzz/h, for the isotope's tabulated quadrupole moment Q (Stone, IAEA, INDC(NDS)-0833, 2021). A site's number counts its element's sites in the structure's order."], "caution": "Some of these results are doubtful; see the notes after them.", "structure": {"cell": {"a": 17.465, "b": 4.219, "c": 7.249}, "sites": [["Sr", "4c", 0.1157, 0.25, 0.0211], ["Pd", "4c", 0.2353, 0.25, 0.5517], ["Pd", "4c", 0.4646, 0.25, 0.8414], ["Ga", "4c", 0.0952, 0.25, 0.4947], ["Ga", "4c", 0.2994, 0.25, 0.2364], ["Ga", "4c", 0.3129, 0.25, 0.8502], ["Ga", "4c", 0.4554, 0.25, 0.2209]], "relaxed_in": "r²SCAN", "starting_structure": "a calculated one from the Alexandria database"}, "values": {"sites": {"Sr": {"Vzz_1e21_V_per_m2": 1.73, "asymmetry": 0.33, "isotope": "87Sr", "quadrupole_coupling_size_MHz": 12.7, "highest_NQR_line_MHz": 2.1}, "Pd1": {"Vzz_1e21_V_per_m2": 1.75, "asymmetry": 0.47, "isotope": "105Pd", "quadrupole_coupling_size_MHz": 27.9, "highest_NQR_line_MHz": 8.03}, "Pd2": {"Vzz_1e21_V_per_m2": -4.33, "asymmetry": 0.64, "isotope": "105Pd", "quadrupole_coupling_size_MHz": 69.1, "highest_NQR_line_MHz": 19.4}, "Ga1": {"Vzz_1e21_V_per_m2": -4.8, "asymmetry": 0.95, "Vzz_axis": "along a", "isotope": "69Ga", "quadrupole_coupling_size_MHz": 19.9, "highest_NQR_line_MHz": 11.3}, "Ga2": {"Vzz_1e21_V_per_m2": -4.15, "asymmetry": 0.63, "Vzz_axis": "at 41° to its shortest bond (to Pd)", "isotope": "69Ga", "quadrupole_coupling_size_MHz": 17.2, "highest_NQR_line_MHz": 9.13}, "Ga3": {"Vzz_1e21_V_per_m2": 2.84, "asymmetry": 0.44, "Vzz_axis": "along b", "isotope": "69Ga", "quadrupole_coupling_size_MHz": 11.7, "highest_NQR_line_MHz": 6.05}, "Ga4": {"Vzz_1e21_V_per_m2": 6.09, "asymmetry": 0.39, "Vzz_axis": "at 88° to its shortest bond (to Pd)", "isotope": "69Ga", "quadrupole_coupling_size_MHz": 25.2, "highest_NQR_line_MHz": 12.9}}}, "ground_state": {"method": "r²SCAN", "program": "our DFT code", "energy_above_hull_meV_per_atom": 32, "magnetic_order": "none"}, "notes_on_the_results": {"notes": ["By Löwdin's projections, Ga1's p orbital along the axis of Vzz holds 0.74 electrons, and the two across it 0.68 each on average; Ga2's p orbital along the axis of Vzz holds 0.76 electrons, and the two across it 0.66 each on average; Ga4's p orbital along the axis of Vzz holds 0.65 electrons, and the two across it 0.72 each on average. These counts move charge from anions to cations, so they compare only between sites with like neighbours, and to about 0.03 electron. In our tests an imbalance of under 0.2 electron followed the gradient poorly.", "The gradient at Pd1 and Pd2 is what is left of large parts that cancel. In our repeats of gradients over 0.3 × 10²¹ V/m² that passed our other checks, our DFT code's and VASP's sizes differed by over a quarter at 3 of 36 sites of Pd and 12 of 55 of Pt.", "At Sr, Pd1 and Pd2, a coarser mesh of k-points may change the gradient by up to a quarter, or by 0.04 × 10²¹ V/m² where it is small.", "Where the asymmetry is near 1, Vzz's sign and axis say little."]}, "run_times": {"this_property": ["Our DFT code, r²SCAN single point with electric field gradients, 2 runs (28 atoms): 35 s (100 k-points) and 44 s (180 k-points) on 16 vCPUs (Intel Xeon).", "Our DFT code, r²SCAN single point (28 atoms, 160 k-points): 79 s on 16 vCPUs (Intel Xeon).", "Together these used 42 vCPU-minutes."]}}